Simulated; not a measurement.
{"formula": "Pb2CoTeO6", "space_group": "R-3", "property": "altermagnetism and spin splitting", "method": {"name": "r²SCAN+U (U = 2.3 eV on Co)", "program": "dft", "known_error": "Its classing of a given order agreed with a second analysis for all 137 antiferromagnets in our tests, so it is as sure as the calculated order and structure."}, "notes": ["The values leave out spin–orbit coupling.", "The remaining notes are on the crystal's structure and ground state.", "In our tests on oxides, the gap in r²SCAN with a U missed measured ones by 0.5 eV on average, and was about as often too wide as too narrow.", "r²SCAN+U can choose the wrong magnetic order, or give one to a crystal that really has none."], "caution": "The crystal's structure or ground state is in some doubt; see the notes after the results.", "values": {"is_altermagnet": false, "largest_spin_moment_within_a_sphere_μB": 2.63}, "measured": ["Measured on Pb2CoTeO6 (P21/c): ordered moment 2.43 μB (for Co, at 5 K, by neutron diffraction, on a powder).", "Measured on Pb2CoTeO6 (monoclinic ordered double perovskite, P21/c): ordered moment 2.43 μB (for Co, 5 K, neutron powder diffraction)."], "structure": {"cell": {"a": 5.706, "c": 13.754}, "sites": [["Pb", "6c", 0, 0, 0.2529], ["Co", "3a", 0, 0, 0], ["Te", "3b", 0, 0, 0.5], ["O", "18f", 0.0192, 0.4615, 0.2481]], "relaxed_in": "r²SCAN+U (U = 2.3 eV on Co)", "starting_structure": "a calculated one from the Materials Project"}, "ground_state": {"method": "r²SCAN+U", "program": "dft", "energy_above_hull_meV_per_atom": 28, "magnetic_order": "antiferromagnetic"}, "notes_on_the_results": {"notes": ["In the calculated order, spins are opposed in 2/3 of the Co–Co pairs at 5.65 Å and in 2/3 at 5.71 Å. The real crystal's pattern can be another.", "It isn't an altermagnet, since a translation takes one spin's atoms to the other's, which makes the two spins' bands the same at every k-point. None of the orders that were searched is one.", "The remaining notes are on the crystal's structure and ground state.", "In its magnetic order, a distortion shifts atoms by up to 0.01 Å, which is averaged out in the structure that is given."]}}